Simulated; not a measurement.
{"formula": "Sr3Pt2Bi3", "space_group": "Cmcm", "property": "plasma frequency and Fermi velocity", "method": {"name": "r²SCAN+rVV10", "program": "The DFT code and BoltzTraP2 26.3.1", "known_error": "In our tests on 28 metals, its plasma frequencies missed the measured ones by 13% in the median and were mostly too high, most of all in the magnets Fe and FeSn, at 1.7 and 2.6 times the measured."}, "notes": ["BoltzTraP2 interpolated the bands from 238 irreducible k-points. The sums over the Fermi surface are at 300 K, without spin–orbit coupling. The plasma frequency is Drude's, unscreened. All electrons are taken to have one mean free path λ, which isn't calculated. Correlations that make electrons heavier are left out."], "values": {"plasma_frequency_eV": 2.4, "rms_fermi_velocity_1e5_m_per_s": 4.28, "resistivity_times_mean_free_path_1e-16_ohm_m2": 38.3, "lowest_plasma_frequency_eV": 1.91, "highest_plasma_frequency_eV": 3.0, "resistivity_times_mean_free_path_along_best_axis_1e-16_ohm_m2": 25.5, "resistivity_times_mean_free_path_along_worst_axis_1e-16_ohm_m2": 58.2}, "structure": {"cell": {"a": 4.793, "b": 11.669, "c": 16.133}, "sites": [["Sr", "4c", 0, 0.1336, 0.25], ["Sr", "8f", 0, 0.4144, 0.1103], ["Pt", "8f", 0, 0.3044, 0.6045], ["Bi", "4c", 0, 0.8335, 0.25], ["Bi", "8f", 0, 0.1329, 0.0321]], "relaxed_in": "r²SCAN+rVV10", "starting_structure": "a calculated one from the Alexandria database"}, "ground_state": {"method": "r²SCAN+rVV10", "program": "dft", "energy_above_hull_meV_per_atom": 20, "magnetic_order": "none"}, "notes_on_the_results": {"notes": ["The plasma frequency is 3.00 eV along a, 2.16 along b and 1.91 along c, with a root mean square of 2.40. On their own k-mesh, these sums have 0.34 states per eV and atom at the Fermi level.", "The resistivity times λ is 25.5 × 10⁻¹⁶ Ω m² along a, 45.8 along b and 58.2 along c, with a harmonic mean of 38.3."]}, "run_times": {"this_property": ["r²SCAN+rVV10 single point with band energies, 5 runs (16 atoms, 120 k-points): from 16 s (bands at 42 k-points) to 72 s (bands at 320 k-points) on 16 vCPUs (AMD EPYC), summing to 3.5 min.", "BoltzTraP2, band interpolation and Boltzmann transport, 3 runs (16 atoms): from 3 s (8 bands, 42 irreducible k-points) to 4 s (9 bands, 96 irreducible k-points) on 4 vCPUs (Intel Xeon), summing to 10 s.", "Together these used 57 vCPU-minutes."]}}